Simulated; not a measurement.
{"material": "Cmcm YSi(010) on Pmmn Ag₃Sn(021)", "family": "joints between two conductors", "design": {"substrate": "Ag3Sn", "film": "YSi", "fit": 1}, "method": "One abrupt interface between two stoichiometric slabs in vacuum, at 0 K, with the film strained to the substrate. Indices are on the axes of each space group's standard setting. Each crystal was relaxed beforehand in r²SCAN+rVV10 in VASP. The learned potential PET-MAD ranked its faces and endings, and with D3 chose the arrangement, and but for magnetic metals and some other magnets set the film's thinning and inner displacements and each slab's far face, which DFT holds as they are. r²SCAN+rVV10 in our DFT code (PAW, 480 eV, dipole correction) relaxed up to 6 Å on each side of the interface, and the same atoms of each slab alone, for up to three pairs of endings. The values are those of the pair with the highest work of separation less the cost of its two cuts, which is the potential's less what the bare slabs gain in DFT.", "check_against_measurements": {"summary": "The works were compared with published values for 30 pairs. The 6 pairs of solid elements, whose values rest on estimated surface energies, were 0.27 J/m² off (root mean square), but the 24 of a metal on a carbide, nitride or boride, mostly measured as liquid drops and then raised by 28% (the median by which the solid metals' calculated surface energies exceed their liquids' measured surface tensions), were 1.3 J/m² too high on average, and their differences hardly beat predicting none (1.15 against 1.26 J/m²). The work functions of 41 faces, nearly all of elements, were 0.31 eV off, and 0.11 eV too low on average. Works between other compounds, and the distance, are unchecked. About a fifth of the library was added after this comparison: most of its magnets, ordered alloys and semimetals, every crystal of over 24 atoms, and those with Pr, Nd or a noble gas.", "properties": {"work of separation": {"bar": "missed, with an error in a change of 1.18 J/m², against a bar of 0.45 and 1.44 for predicting no change", "least_change_taken_as_resolved": "1.45 J/m²"}, "contact potential": {"bar": "missed, with an error in a change of 0.41 eV, against a bar of 0.30 and 0.82 for predicting no change", "least_change_taken_as_resolved": "0.45 eV"}}}, "warnings": ["Nothing tests how far the two crystals would react in time, or whether this interface could be grown. Other faces, endings or oxygen contents can give very different values."], "caution": "Some of these results are doubtful; see the notes after them.", "substrate": {"formula": "Ag3Sn", "space_group": "Pmmn", "lattice_lengths_A": [4.764, 6.022, 5.165], "face": "(021)", "cells_in_the_ending": 1, "outer_planes_before_relaxing": "Ag₃Sn, Ag₃Sn at 0.9 Å, Ag₃Sn at 2.6 Å", "on_the_relaxed_bare_face": "each element's outermost atom lies at a depth of 0.0 Å for Sn and 0.2 Å for Ag", "bare_work_function_eV": 4.4}, "film": {"formula": "YSi", "space_group": "Cmcm", "lattice_lengths_A": [4.276, 10.526, 3.837], "face": "(010)", "cells_in_the_ending": 1, "outer_planes_before_relaxing": "Y, Si at 0.7 Å, Si at 2.3 Å, Y at 3.0 Å", "on_the_relaxed_bare_face": "each element's outermost atom lies at a depth of 0.0 Å for Y and 0.6 Å for Si", "note": "The lattice lengths are the unstrained crystal's, and the bare levels the strained film's.", "bare_work_function_eV": 2.46}, "fit": "7 cells of YSi(010) on 2 of Ag₃Sn(021), with [201] along [100], in 113.9 Å² and 164 atoms; the film is strained by +3.6% and −4.2% in the plane and +0.1% along its normal", "values": {"work_of_separation_J_per_m2": 1.8, "shortest_distance_across_A": 2.57, "contact_potential_eV": -1.95}, "standard_errors": {}, "definitions": {"work_of_separation_J_per_m2": "The energy to part the interface into two relaxed slabs, with the film still strained.", "shortest_distance_across_A": "The shortest distance between an atom of the substrate and one of the film.", "contact_potential_eV": "The film's work function less the substrate's, on the bare faces that join."}, "search": ["the learned potential PET-MAD, with D3's dispersion, relaxed 32 placings, and has a work of separation of 2.00 J/m² for this one", "Ag₃Sn ends, before relaxing and in one cell of its face, in Ag₃Sn, Ag₃Sn at 0.9 Å, Ag₃Sn at 2.6 Å", "YSi ends, before relaxing and in one cell of its face, in Y, Si at 0.7 Å, Si at 2.3 Å, Y at 3.0 Å"], "other_endings": [], "bonding": "shortest distance across 2.57 Å (Si–Ag, the film's atom first); contacts within 1.17 times their covalent radii and 0.7 Å of both atoms' shortest: Si–Ag 3.5 per nm² at 2.57–2.68 Å, Y–Ag 14.0 per nm² at 2.95–3.69 Å, Y–Sn 4.4 per nm² at 2.96–3.52 Å", "structure": {"cell_A": [[9.527, 0.0, 0.0], [0.0, 11.957, 0.0], [0.0, 0.0, 40.32]], "symbols": "Ag Sn Ag Ag Ag Ag Sn Ag Ag Sn Ag Ag Ag Ag Sn Ag Ag Sn Ag Ag Ag Ag Sn Ag Ag Sn Ag Ag Ag Ag Sn Ag Ag Sn Ag Ag Ag Ag Sn Ag Ag Sn Ag Ag Ag Ag Sn Ag Ag Sn Ag Ag Ag Ag Sn Ag Ag Sn Ag Ag Ag Ag Sn Ag Ag Sn Ag Ag Ag Ag Sn Ag Ag Sn Ag Ag Ag Ag Sn Ag Y Si Si Y Y Si Si Y Y Si Si Y Y Si Si Y Y Si Si Y Y Si Si Y Y Si Si Y Y Si Si Y Y Si Si Y Y Si Si Y Y Si Si Y Y Si Si Y Y Si Si Y Y Si Si Y Y Si Si Y Y Si Si Y Y Si Si Y Y Si Si Y Y Si Si Y Y Si Si Y Y Si Si Y", "substrate_atoms": 80, "positions_from_the_learned_potential_A": [[0.0, 11.14, 6.93], [0.0, 5.13, 6.63], [0.0, 2.2, 6.93], [0.0, 8.1, 6.96], [2.39, 6.61, 7.54], [2.38, 0.71, 7.56], [2.38, 9.6, 7.38], [2.39, 3.67, 7.57], [0.0, 6.62, 9.34], [0.0, 0.71, 9.37], [0.0, 9.62, 9.42], [0.0, 3.71, 9.39], [2.38, 2.18, 10.19], [2.38, 8.18, 10.13], [2.38, 5.16, 10.19], [2.38, 11.07, 10.15], [0.0, 2.2, 11.91], [0.0, 8.16, 11.93], [0.0, 5.15, 11.94], [0.0, 11.13, 11.94], [2.38, 9.67, 12.79], [2.38, 3.69, 12.79], [2.38, 0.68, 12.8], [2.38, 6.64, 12.81], [0.02, 9.63, 14.56], [9.47, 3.7, 14.53], [0.02, 0.62, 14.58], [9.53, 6.68, 14.53], [2.35, 5.21, 15.32], [2.4, 10.99, 15.25], [2.33, 8.1, 15.64], [2.34, 2.23, 15.17], [0.02, 5.24, 17.16], [0.31, 11.01, 17.28], [9.44, 8.06, 17.25], [9.51, 2.13, 17.12], [2.72, 0.72, 17.38], [2.21, 6.96, 18.4], [2.32, 3.53, 17.71], [2.94, 10.07, 18.49], [4.76, 11.14, 6.93], [4.76, 5.13, 6.63], [4.77, 2.2, 6.93], [4.77, 8.1, 6.96], [7.15, 6.61, 7.54], [7.15, 0.71, 7.56], [7.15, 9.6, 7.38], [7.15, 3.67, 7.57], [4.76, 6.62, 9.34], [4.76, 0.71, 9.37], [4.76, 9.62, 9.42], [4.77, 3.71, 9.39], [7.14, 2.18, 10.19], [7.14, 8.18, 10.13], [7.15, 5.16, 10.19], [7.15, 11.07, 10.15], [4.76, 2.2, 11.91], [4.76, 8.16, 11.93], [4.76, 5.15, 11.94], [4.76, 11.13, 11.94], [7.15, 9.67, 12.79], [7.15, 3.69, 12.79], [7.15, 0.68, 12.8], [7.15, 6.64, 12.81], [4.78, 9.68, 14.52], [4.76, 3.68, 14.66], [4.74, 0.67, 14.63], [4.72, 6.69, 14.55], [7.11, 5.22, 15.25], [7.24, 11.15, 15.33], [7.13, 8.22, 15.39], [7.11, 2.11, 15.47], [4.44, 5.45, 17.34], [5.12, 11.22, 17.15], [4.71, 8.31, 17.15], [4.96, 1.93, 18.54], [7.52, 0.48, 18.01], [6.94, 6.69, 17.79], [6.95, 3.89, 17.71], [7.25, 9.39, 18.36], [8.04, 4.43, 33.69], [9.4, 1.86, 33.09], [0.55, 3.57, 31.5], [1.92, 1.01, 30.8], [0.56, 3.57, 28.51], [7.36, 2.72, 27.83], [2.6, 2.72, 26.22], [9.4, 1.87, 25.55], [8.06, 4.44, 23.25], [9.41, 1.86, 22.59], [0.59, 3.57, 21.03], [1.87, 1.05, 20.17], [9.4, 7.84, 33.69], [1.23, 5.28, 33.09], [1.91, 6.99, 31.5], [3.28, 4.43, 30.8], [1.92, 6.99, 28.51], [8.72, 6.13, 27.83], [3.96, 6.13, 26.22], [1.24, 5.28, 25.55], [9.4, 7.84, 23.21], [1.25, 5.29, 22.57], [1.93, 6.99, 20.99], [3.36, 4.46, 20.32], [3.96, 6.14, 33.69], [5.32, 3.57, 33.09], [6.0, 5.28, 31.5], [7.36, 2.72, 30.8], [6.0, 5.28, 28.51], [3.28, 4.43, 27.83], [8.04, 4.43, 26.22], [5.32, 3.57, 25.55], [3.97, 6.15, 23.24], [5.34, 3.59, 22.61], [6.05, 5.29, 21.02], [7.41, 2.68, 20.37], [1.23, 11.26, 33.69], [2.59, 8.7, 33.09], [3.28, 10.41, 31.5], [4.64, 7.84, 30.8], [3.28, 10.41, 28.51], [0.56, 9.55, 27.83], [5.32, 9.55, 26.22], [2.6, 8.7, 25.55], [1.22, 11.25, 23.22], [2.58, 8.69, 22.57], [3.22, 10.39, 21.02], [4.69, 7.81, 20.17], [5.32, 9.55, 33.69], [6.68, 6.99, 33.09], [7.36, 8.7, 31.5], [8.72, 6.13, 30.8], [7.36, 8.7, 28.51], [4.64, 7.84, 27.83], [9.4, 7.84, 26.22], [6.68, 6.99, 25.55], [5.31, 9.54, 23.23], [6.69, 6.99, 22.57], [7.35, 8.71, 20.98], [8.77, 6.1, 20.15], [2.59, 2.72, 33.69], [3.95, 0.16, 33.09], [4.64, 1.86, 31.5], [6.0, 11.26, 30.8], [4.64, 1.86, 28.51], [1.92, 1.01, 27.83], [6.68, 1.01, 26.22], [3.96, 0.16, 25.55], [2.6, 2.72, 23.25], [3.93, 0.15, 22.59], [4.62, 1.88, 21.09], [5.89, 11.29, 20.3], [6.68, 1.01, 33.69], [8.04, 10.4, 33.09], [8.72, 0.16, 31.5], [0.56, 9.55, 30.8], [8.72, 0.16, 28.51], [6.0, 11.26, 27.83], [1.24, 11.26, 26.22], [8.04, 10.41, 25.55], [6.67, 1.0, 23.26], [8.02, 10.4, 22.57], [8.69, 0.15, 21.0], [0.47, 9.54, 20.16]], "relaxed_positions_A": [[0.0, 11.14, 6.93], [0.0, 5.13, 6.63], [0.0, 2.2, 6.93], [0.0, 8.1, 6.96], [2.39, 6.61, 7.54], [2.38, 0.71, 7.56], [2.38, 9.6, 7.38], [2.39, 3.67, 7.57], [0.0, 6.62, 9.34], [0.0, 0.71, 9.37], [0.0, 9.62, 9.42], [0.0, 3.71, 9.39], [2.38, 2.18, 10.19], [2.38, 8.18, 10.13], [2.38, 5.16, 10.19], [2.38, 11.07, 10.15], [0.0, 2.2, 11.91], [0.0, 8.16, 11.93], [0.0, 5.15, 11.94], [0.0, 11.13, 11.94], [2.38, 9.67, 12.79], [2.38, 3.69, 12.79], [2.38, 0.68, 12.8], [2.38, 6.64, 12.81], [0.01, 9.62, 14.59], [9.49, 3.69, 14.52], [0.02, 0.58, 14.58], [9.53, 6.68, 14.56], [2.36, 5.21, 15.35], [2.4, 11.01, 15.24], [2.33, 8.12, 15.66], [2.35, 2.23, 15.18], [0.02, 5.24, 17.19], [0.29, 11.01, 17.3], [9.41, 8.05, 17.27], [9.52, 2.11, 17.13], [2.69, 0.7, 17.39], [2.19, 7.04, 18.44], [2.3, 3.52, 17.73], [2.97, 10.05, 18.51], [4.76, 11.14, 6.93], [4.76, 5.13, 6.63], [4.77, 2.2, 6.93], [4.77, 8.1, 6.96], [7.15, 6.61, 7.54], [7.15, 0.71, 7.56], [7.15, 9.6, 7.38], [7.15, 3.67, 7.57], [4.76, 6.62, 9.34], [4.76, 0.71, 9.37], [4.76, 9.62, 9.42], [4.77, 3.71, 9.39], [7.14, 2.18, 10.19], [7.14, 8.18, 10.13], [7.15, 5.16, 10.19], [7.15, 11.07, 10.15], [4.76, 2.2, 11.91], [4.76, 8.16, 11.93], [4.76, 5.15, 11.94], [4.76, 11.13, 11.94], [7.15, 9.67, 12.79], [7.15, 3.69, 12.79], [7.15, 0.68, 12.8], [7.15, 6.64, 12.81], [4.78, 9.66, 14.55], [4.77, 3.67, 14.65], [4.76, 0.65, 14.59], [4.73, 6.68, 14.58], [7.12, 5.2, 15.26], [7.22, 11.15, 15.33], [7.13, 8.21, 15.41], [7.15, 2.09, 15.43], [4.43, 5.41, 17.42], [5.12, 11.27, 17.18], [4.72, 8.25, 17.17], [4.87, 2.06, 18.58], [7.51, 0.49, 18.02], [6.95, 6.61, 17.78], [6.99, 3.8, 17.68], [7.19, 9.33, 18.42], [8.03, 4.43, 33.73], [9.39, 1.86, 33.14], [0.54, 3.57, 31.55], [1.9, 1.01, 30.85], [0.54, 3.57, 28.56], [7.35, 2.72, 27.88], [2.59, 2.72, 26.27], [9.39, 1.87, 25.59], [8.06, 4.44, 23.29], [9.39, 1.86, 22.63], [0.58, 3.57, 21.07], [1.85, 1.05, 20.2], [9.39, 7.84, 33.73], [1.22, 5.28, 33.14], [1.9, 6.99, 31.55], [3.27, 4.43, 30.85], [1.9, 6.99, 28.56], [8.71, 6.14, 27.88], [3.95, 6.14, 26.27], [1.22, 5.28, 25.59], [9.39, 7.84, 23.24], [1.25, 5.28, 22.61], [1.93, 6.99, 21.04], [3.34, 4.47, 20.36], [3.94, 6.14, 33.73], [5.3, 3.57, 33.14], [5.99, 5.28, 31.55], [7.35, 2.72, 30.85], [5.99, 5.28, 28.56], [3.27, 4.43, 27.88], [8.03, 4.43, 26.27], [5.31, 3.57, 25.59], [3.97, 6.15, 23.28], [5.33, 3.59, 22.65], [6.05, 5.29, 21.06], [7.4, 2.69, 20.4], [1.22, 11.26, 33.73], [2.58, 8.7, 33.14], [3.26, 10.41, 31.55], [4.63, 7.84, 30.85], [3.27, 10.41, 28.56], [0.54, 9.55, 27.88], [5.31, 9.55, 26.27], [2.58, 8.7, 25.59], [1.2, 11.25, 23.26], [2.58, 8.69, 22.61], [3.2, 10.39, 21.06], [4.69, 7.81, 20.21], [5.3, 9.55, 33.73], [6.66, 6.99, 33.14], [7.35, 8.7, 31.55], [8.71, 6.13, 30.85], [7.35, 8.7, 28.56], [4.63, 7.84, 27.88], [9.39, 7.84, 26.27], [6.67, 6.99, 25.59], [5.3, 9.54, 23.26], [6.68, 6.99, 22.6], [7.34, 8.71, 21.02], [8.77, 6.08, 20.18], [2.58, 2.72, 33.73], [3.94, 0.16, 33.14], [4.62, 1.86, 31.55], [5.99, 11.26, 30.85], [4.63, 1.87, 28.56], [1.9, 1.01, 27.88], [6.67, 1.01, 26.27], [3.95, 0.16, 25.59], [2.58, 2.72, 23.29], [3.91, 0.15, 22.62], [4.61, 1.89, 21.13], [5.86, 11.3, 20.33], [6.66, 1.01, 33.73], [8.03, 10.41, 33.14], [8.71, 0.16, 31.55], [0.54, 9.55, 30.85], [8.71, 0.16, 28.56], [5.99, 11.26, 27.88], [1.22, 11.26, 26.27], [8.03, 10.41, 25.59], [6.66, 1.01, 23.3], [8.01, 10.41, 22.6], [8.68, 0.16, 21.03], [0.46, 9.53, 20.19]], "largest_force_eV_per_A": 0.016}, "notes_on_the_results": {"warnings": ["The joined cell has rearranged, moving an atom of Ag in Ag₃Sn by 1.4 Å, and another search could end elsewhere."]}, "run_times": ["structure search with the learned potential PET-MAD and D3 (164 atoms): 194 s on 16 vCPUs (AMD EPYC).", "r²SCAN+rVV10 relaxation of a slab in our DFT code, 2 runs (84 to 164 atoms): 123 to 1,476 s each on 16 vCPUs (AMD EPYC).", "r²SCAN+rVV10 single point of a slab in our DFT code (164 atoms): 819 s on 60 vCPUs (AMD EPYC).", "r²SCAN+rVV10 relaxation of a slab in our DFT code (80 atoms): 82 s on 16 vCPUs (AMD EPYC).", "r²SCAN+rVV10 single point of a slab in our DFT code (80 atoms): 104 s on 16 vCPUs (AMD EPYC).", "r²SCAN+rVV10 single point of a slab in our DFT code (84 atoms): 221 s on 16 vCPUs (AMD EPYC)."]}